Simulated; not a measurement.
{"formula": "ScAgAu4", "space_group": "C2/m", "property": "orbital make-up of the electronic states", "method": {"name": "r²SCAN, with Löwdin's projections of the states", "program": "our DFT code", "known_error": "In our tests on 61 crystals, our DFT code and VASP agreed within 0.05 eV on a centre and 1 point on a share nine times in ten, but another choice of orbitals often changes a share by 10 to 60% of itself, and typically moves a centre by 0.1 eV, or by 0.3 for an early metal's d and 0.7 for a metal's p."}, "notes": ["Our DFT code projects the states on free atoms' orbitals, made orthogonal by Löwdin's method, and our own script averages over energy, so counts and shares are approximate.", "A shell's centre is the mean energy of the middle 80% of its filled states, over all its element's atoms, and its marks are the means around their 10% and 90% points. Its count includes its share of the bonds, so a formally empty shell has one too.", "Energies are from the Fermi level, and states are counted down to −12 eV, or −17 for Sc 3d. A shell may have gaps between its marks, so its centre is a mean and needn't be a level. Weight in a distant band can pull a mark far out, and the centre too.", "Densities of states are of both spins, and are converged to about 5%, except beside narrow peaks and in dips. Those at the Fermi level are averaged over about 0.1 eV, so beside a steep edge they take in its tail.", "The d shell of Sc is wide enough to take in part of the neighbours' states, so its weight in the filled states and at the Fermi level can be too high.", "These states are calculated without spin–orbit coupling, which would split Au 5d."], "caution": "Some of these results are doubtful; see the notes after them.", "values": {"filled_shells": {"Sc 3d": {"electrons_per_atom": 1.9, "centre_eV": -2.87, "lower_mark_eV": -6.2, "upper_mark_eV": -0.3}, "Ag 4d": {"electrons_per_atom": 9.8, "centre_eV": -4.6, "lower_mark_eV": -6.2, "upper_mark_eV": -3.0}, "Au 5d": {"electrons_per_atom": 9.7, "centre_eV": -4.59, "lower_mark_eV": -6.2, "upper_mark_eV": -2.9}}, "states_at_the_fermi_level_per_eV_per_atom": 0.4, "mean_states_per_eV_per_atom_in_ranges_from_the_fermi_level": {"−1.5 to 0 eV": 0.32, "−0.3 to 0 eV": 0.43, "0 to 0.3 eV": 0.39, "0 to 1.5 eV": 0.39}, "shares_at_the_fermi_level_percent": {"Sc 3d": 32, "Au 5d": 12, "Ag 4d": 4, "the rest": 52}, "states_at_the_fermi_level_per_eV_per_atom_of_its_element": {"Sc 3d": 0.78, "Ag 4d": 0.087, "Au 5d": 0.074}}, "structure": {"cell": {"a": 9.338, "b": 3.778, "c": 6.531, "beta": 109.84}, "sites": [["Sc", "2a", 0, 0, 0], ["Ag", "2c", 0, 0, 0.5], ["Au", "4i", 0.3351, 0, 0.1663], ["Au", "4i", 0.3379, 0, 0.6707]], "relaxed_in": "r²SCAN", "starting_structure": "a calculated one from the Alexandria database"}, "ground_state": {"method": "r²SCAN", "program": "our DFT code", "energy_above_hull_meV_per_atom": 71, "magnetic_order": "none"}, "notes_on_the_results": {"notes": ["Within 1.5 eV of the Fermi level the density of states, per eV and atom and averaged over about 0.1 eV, is highest (0.49) at the upper end of that range. Within 1.5 eV of the Fermi level it is lowest (0.25) at −1.30 eV.", "The rest of the states lies in shells that aren't named, such as most elements' outer s, or in no orbital, as between the atoms. At the Fermi level it is so large that the named shells are a poor description. Most metals' empty p shells aren't projected on, so their neighbours' counts and shares take in part of that weight."]}, "run_times": {"this_property": ["Our DFT code, r²SCAN single point with density of states (6 atoms, 600 k-points, 3,971-point k-mesh for the density of states): 66 s on 16 vCPUs (Intel Xeon)."]}}